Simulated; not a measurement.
{"formula": "Ni3Pt4Al", "space_group": "I4/mmm", "property": "magnetocrystalline anisotropy and orbital moments", "method": {"name": "r²SCAN with spin–orbit coupling, in the projected form, by second variation, summed by tetrahedra", "program": "dft", "known_error": "On 20 ferromagnetic metals in our tests, given their measured structures and orders, it had the measured easy direction for 16 and the anisotropy constant within a factor of two for 10, but another order can reverse its sign. r²SCAN has no unique form for spins that can tilt. On 60 random magnets with small cells, in the DFT code but with smearing, older PAW data and coarser k-meshes, the spin–orbit part in its multicollinear form, which we trust less, differed from the projected form's by a median of 21%, and had the other sign for 6. In the projected form, second variation came within 10% of self-consistent runs for 56 of the 58 of those that had both."}, "notes": ["With so heavy an element, second variation can be a third off a self-consistent result.", "The anisotropy is for 0 K, and includes the dipolar energy. We haven't tested the orbital moments against measurements.", "An element's sites are numbered as they come in the structure.", "The remaining notes are on the crystal's structure and ground state.", "r²SCAN can give a metal moments that are too large, or that the real one lacks, and can choose the wrong order."], "structure": {"cell": {"a": 3.871, "c": 14.253}, "sites": [["Ni", "2a", 0, 0, 0], ["Ni", "4e", 0, 0, 0.2487], ["Pt", "8g", 0, 0.5, 0.1251], ["Al", "2b", 0, 0, 0.5]], "relaxed_in": "r²SCAN", "starting_structure": "a calculated one from the Alexandria database"}, "values": {"anisotropy_constant_MJ_per_m3": -6.98, "anisotropy_energy_meV_per_magnetic_atom": -1.6, "easy_plane_at_right_angles_to": "c", "direction_is_clear_of_the_k_point_error": true, "field_that_turns_it_out_of_the_plane_T": 47, "spin_magnetisation_T": 0.37, "orbital_moments_μB": {"spins along c": {"Ni1": 0.014, "Ni2": 0.053, "Pt": 0.055, "Al": 0.001}, "spins along a": {"Ni1": -0.015, "Ni2": 0.031, "Pt": 0.064, "Al": -0.004}}}, "ground_state": {"method": "r²SCAN", "program": "dft", "energy_above_hull_meV_per_atom": 6, "magnetic_order": "ferromagnetic"}, "notes_on_the_results": {"notes": ["Spin–orbit coupling is added to the collinear state by second variation. In r²SCAN the spin moments within atomic spheres are Ni1 0.77, Ni2 0.98, Pt 0.24 μB.", "The spins lie in the plane at right angles to c. Along c they cost 1.55 meV per magnetic atom more, so K = −6.98 MJ/m³, to within about 0.13 from the k-points and how they are summed.", "In meV per magnetic atom, the energy along a less that along c is made of −1.49 from spin–orbit coupling in second variation with smearing, −0.05 from removing the smearing and +0.00 from the dipolar fields between the atoms (without a sample's shape). Half the change in each element's spin–orbit energy is Ni +0.53, Pt −1.90, Al +0.00. That splits what two elements cause together equally between them, and would add up to the first part if second order were exact.", "Orbital moments are means over a site's atoms, projected on orthogonalised (Löwdin) atomic orbitals, in second variation, and positive where parallel to the atom's spin.", "As a magnet it has no easy axis, and so no magnetic hardness.", "The dipolar part is summed over the spin density of the run without spin–orbit coupling. It leaves out each atom's field on itself, taking an atom to be all the points that lie nearest to it.", "In its projected form, r²SCAN sees the spin density only along the direction that is being tested, so a tilt of the spins away from that direction has no exchange field.", "The finest k-mesh has 13,824 points. The directions' energies are summed on it by tetrahedra, which have no smearing but converge more slowly with the k-mesh. The density, the spin and orbital moments and the elements' shares have a Gaussian smearing of 0.1 eV. The PAW data and the cutoff, of 627 eV, are the defaults of the DFT code."]}, "run_times": {"this_property": ["r²SCAN single point (8 atoms, 512 k-points, spin-polarised): 28 s on 4 vCPUs (Intel Xeon).", "NumPy and SciPy, dipolar sum over the spin density: 3 s on 4 vCPUs (Intel Xeon).", "r²SCAN single point with force-theorem magnetic anisotropy, continued from the converged state, 3 runs (8 atoms, 512 k-points, spin-polarised): from 56 s to 6.8 min (13,824-point k-mesh for the non-self-consistent bands) on 4 vCPUs (Intel Xeon), summing to 11 min.", "Together these used 45 vCPU-minutes."]}}